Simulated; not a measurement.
{"formula": "TaV2", "space_group": "Fd-3m", "property": "relaxed structure and ground state", "method": {"name": "r²SCAN", "program": "VASP 6.6.1", "in_general": "The crystal is relaxed with density functional theory in VASP, a plane-wave PAW code, using r²SCAN, a meta-GGA functional, with spin. DFT starts from a learned potential's guess (PET-MAD or PET-OMat) where that lies near the starting structure, and from the starting structure too where the guess goes far. A few collinear magnetic orders are tried wherever a moment survives, and the relaxation keeps the starting symmetry unless such an order lowers it. All this is at 0 K, for perfectly ordered crystals, without zero-point energy, spin–orbit coupling, a Hubbard U or long-range dispersion forces. VASP gives the energies, forces and stresses, and our own optimiser moves the atoms and the cell, with the stress corrected for the finite cutoff."}, "values": {"volume_Å3_per_atom": 14.91, "density_g_per_cm3": 10.5, "formation_energy_eV_per_atom": -0.122, "cohesive_energy_eV_per_atom": 5.85, "band_gap_eV": 0.0, "magnetic_order": "none"}, "structure": {"origin_choice": 2, "cell": {"a": 7.099}, "sites": [["Ta", "8a", 0.125, 0.125, 0.125], ["V", "16d", 0.5, 0.5, 0.5]], "relaxed_in": "r²SCAN", "starting_structure": "a measured one from the Crystallography Open Database", "before_relaxation": {"space_group": "Fd-3m", "origin_choice": 2, "cell": {"a": 7.16}, "sites": [["Ta", "8a", 0.125, 0.125, 0.125], ["V", "16d", 0.5, 0.5, 0.5]]}}, "measured": ["Measured at an unlisted temperature: a = 7.160 Å (Vestnik Moskovskogo Universiteta, Khimiya 11, 696, 1970; COD 1527465). The relaxed volume is 2.5% smaller."], "notes_on_the_results": {"notes": ["Relaxed TaV₂: space group Fd-3m, 6 atoms in the primitive cell, 14.91 Å³ per atom, 10.50 g/cm³", "Neighbours: Ta has 12 V at 2.94 Å and 4 Ta at 3.07 Å. V has 6 V at 2.51 Å and 6 Ta at 2.94 Å [icosahedron].", "Formation energy: −0.122 eV per atom, from bcc Ta (space group Im-3m) and bcc V (space group Im-3m).", "Magnetism: no moments. Weak ones appear on a coarse mesh of k-points, but not on the finest.", "Band gap (r²SCAN): none, so it is a metal. The density of states at the Fermi level, averaged over about 0.1 eV, is 1.72 per eV per atom."]}, "run_times": {"this_calculation": ["VASP, r²SCAN single point, 14 runs: from 68 s (6 atoms, 7×7×7 k-mesh, light settings) to 56 min (12 atoms, 216 k-points, spin-polarised, light settings) on 4 vCPUs, summing to 1.8 h.", "VASP, r²SCAN single point (12 atoms, 256 k-points, spin-polarised, light settings): 5.2 min on 16 vCPUs (Intel Xeon).", "The learned potential PET-OMat, finite-difference Hessian to precondition DFT's relaxation, 2 runs (6 atoms): 7 s each on 4 vCPUs (Intel Xeon).", "VASP, r²SCAN relaxation, 2 runs (6 atoms, 6×6×6 k-mesh, spin-polarised, 1 step): 3.3 to 5.0 min each on 4 vCPUs (AMD EPYC).", "VASP, r²SCAN single point with band energies (6 atoms, 8×8×8 k-mesh, bands at 68 k-points): 4.1 min on 4 vCPUs (AMD EPYC).", "Together these used 9.6 vCPU-hours."]}}